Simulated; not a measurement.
{"material": "amorphous Dy₁O₀.₉₁N₀.₃₉ on 4H-SiC", "family": "amorphous insulators on GaN and silicon carbide", "design": {"channel": "4H-SiC", "host": "Dy", "guest": null, "share": 0.4, "nitrogen": 0.3}, "what": "one cell of amorphous Dy₁O₀.₉₁N₀.₃₉", "formula": "Dy43N17O39", "method": "Quenched from the melt with the learned potential PET-MAD, which also gave the vibrations, and relaxed with its cell in r²SCAN (our DFT code). The gap with vibrations is from one snapshot, so its difference from the gap at rest is noisy. A gap is at Γ. It passes over one filled level for every 20 anions, and up to as many empty ones that are spread over fewer than ten atoms. The optical permittivity is from r²SCAN in VASP.", "check_against_measurements": {"summary": "Barriers for holes were compared with 18 photoemission values from three groups, mostly of simple oxides on GaN. A change of insulator within one group's values was 0.63 eV off, against 1.03 eV for predicting no change, but among the metal oxides alone it was hardly better than predicting no change. Barriers for electrons failed the same check (1.6 eV off, no better than no change), and oxynitrides, the interface's own dipole and the other properties are unchecked.", "properties": {"barrier for holes": {"bar": "missed, with an error in a change of 0.63 eV, where 0.5 was allowed and predicting no change gives 1.03", "least_change_taken_as_resolved": "0.65 eV"}}, "failed": {"barrier for electrons": "an error in a change of 1.63 eV, against a bar of 0.50 and 1.60 for predicting no change"}}, "known_limit": "Against 12 measured cases on GaN and SiC, ten of this method's conduction edges were within about 0.8 eV, as often high as low. MgO's was about 3 eV too low, and that of an oxide of Al and Ti 1.5 eV too high. So a change in the barrier for electrons between insulators was no better than predicting none. Where our DFT code holds a lanthanide's 4f shell in the core, it uses pslibrary's PAW files with an added f projector. That projector was set by agreement with VASP, so a repeat in VASP isn't wholly independent.", "caveats": ["The learned potential treated Dy as Y. DFT has Dy with its 4f shell in the core, so the edges leave out any 4f levels.", "By our own rule, a cell is partly crystallised if its cations' strongest Bragg peak is over half a perfect crystal's. Glassy ones have 0.15 to 0.4 of it, and some lie between.", "The hybrid's gaps of these glasses can miss those of real films by about 2 eV either way. Silica's is 9.9 eV against a measured 8.9 (Afanas'ev and Stesmans, 2000), and MgO's barriers on GaN are 2.3 eV for holes and 0.1 for electrons, against a measured 1.2 and 2.8 (Supardan and colleagues, 2019)."], "quench_ps": 13.8, "partly_crystallised": false, "density_g_cm3": 7.964, "optical_permittivity_zz": 4.467, "gap_ev": {"r2scan": 2.235, "hse06": 2.951, "dielectric_dependent_pbe0": 3.482, "dielectric_dependent_pbe0_with_vibrations": 3.16}, "cations": {"Dy": {"anions_around": 5.512, "median_bond_angstrom": 2.296}}, "largest_force_left_ev_angstrom": 0.039, "structure_from_learned_potential": {"lattice_angstrom": [[11.802, 0.0, 0.0], [0.0, 11.802, 0.0], [0.0, 0.0, 11.802]], "sites_fractional": [["O", 0.6343, 0.9244, 0.3241], ["Dy", 0.5647, 0.5311, 0.1261], ["Dy", 0.8273, 0.6756, 0.5095], ["Dy", 0.7763, 0.7151, 0.9865], ["O", 0.528, 0.4072, 0.8434], ["O", 0.645, 0.5401, 0.2974], ["Dy", 0.1353, 0.0167, 0.793], ["Dy", 0.3006, 0.4368, 0.5999], ["Dy", 0.8701, 0.4303, 0.6261], ["Dy", 0.3686, 0.9936, 0.9884], ["O", 0.5153, 0.0672, 0.1154], ["N", 0.9968, 0.5476, 0.227], ["Dy", 0.2617, 0.7851, 0.3801], ["Dy", 0.1968, 0.2358, 0.3363], ["O", 0.483, 0.0473, 0.4927], ["O", 0.0291, 0.2648, 0.4219], ["O", 0.4396, 0.6157, 0.7518], ["O", 0.3138, 0.0417, 0.7874], ["Dy", 0.0812, 0.2339, 0.6002], ["N", 0.1368, 0.954, 0.9842], ["Dy", 0.4543, 0.2282, 0.4749], ["Dy", 0.7986, 0.932, 0.2391], ["O", 0.2576, 0.2638, 0.5218], ["O", 0.8478, 0.0501, 0.3895], ["N", 0.8027, 0.317, 0.1919], ["Dy", 0.8338, 0.2498, 0.3586], ["O", 0.0995, 0.8866, 0.3765], ["Dy", 0.6727, 0.0587, 0.4803], ["O", 0.5121, 0.8429, 0.6797], ["Dy", 0.0738, 0.3795, 0.8236], ["N", 0.6801, 0.0731, 0.6726], ["O", 0.8298, 0.9331, 0.8408], ["Dy", 0.0361, 0.4669, 0.3976], ["O", 0.4898, 0.644, 0.9984], ["Dy", 0.9356, 0.9489, 0.9988], ["N", 0.0493, 0.3493, 0.006], ["N", 0.5301, 0.9625, 0.8809], ["Dy", 0.658, 0.0304, 0.9972], ["O", 0.1067, 0.4436, 0.5997], ["Dy", 0.3441, 0.5303, 0.3405], ["N", 0.6883, 0.4107, 0.6515], ["Dy", 0.4346, 0.2361, 0.1319], ["Dy", 0.9646, 0.9539, 0.4963], ["O", 0.7332, 0.1924, 0.9006], ["Dy", 0.1516, 0.7659, 0.9259], ["N", 0.8478, 0.4475, 0.4316], ["Dy", 0.8153, 0.4966, 0.2264], ["O", 0.1122, 0.7975, 0.7442], ["O", 0.1552, 0.2102, 0.7904], ["Dy", 0.4928, 0.7769, 0.8593], ["O", 0.0219, 0.6554, 0.4535], ["N", 0.6474, 0.2383, 0.431], ["Dy", 0.6974, 0.8881, 0.7126], ["N", 0.4386, 0.8099, 0.4184], ["O", 0.3326, 0.8105, 0.9439], ["N", 0.3178, 0.8937, 0.2015], ["O", 0.4239, 0.4189, 0.0923], ["N", 0.8469, 0.8473, 0.5942], ["N", 0.3214, 0.1857, 0.9974], ["Dy", 0.4737, 0.0242, 0.6906], ["N", 0.9414, 0.2876, 0.7188], ["N", 0.2786, 0.6108, 0.5098], ["O", 0.737, 0.5625, 0.067], ["O", 0.2035, 0.411, 0.2876], ["O", 0.4402, 0.4218, 0.4646], ["Dy", 0.6246, 0.2711, 0.7532], ["Dy", 0.6217, 0.558, 0.735], ["Dy", 0.9256, 0.7763, 0.7571], ["Dy", 0.8614, 0.2451, 0.0352], ["N", 0.6271, 0.6407, 0.5334], ["Dy", 0.8581, 0.1192, 0.7655], ["Dy", 0.1056, 0.6353, 0.6111], ["O", 0.6876, 0.7181, 0.8241], ["Dy", 0.6409, 0.4424, 0.4616], ["O", 0.2201, 0.6587, 0.2505], ["Dy", 0.0017, 0.7238, 0.2805], ["O", 0.1264, 0.1382, 0.1975], ["Dy", 0.141, 0.9582, 0.1918], ["Dy", 0.3338, 0.2354, 0.8167], ["O", 0.8288, 0.0695, 0.1017], ["Dy", 0.4579, 0.9822, 0.3044], ["N", 0.9233, 0.6084, 0.677], ["O", 0.4598, 0.6397, 0.2369], ["O", 0.0239, 0.0557, 0.6404], ["O", 0.4587, 0.2197, 0.6771], ["O", 0.2234, 0.604, 0.0022], ["O", 0.2677, 0.4166, 0.7891], ["Dy", 0.3867, 0.5078, 0.9081], ["O", 0.376, 0.1798, 0.3031], ["O", 0.9794, 0.1106, 0.9115], ["O", 0.7309, 0.8657, 0.073], ["Dy", 0.449, 0.7064, 0.5752], ["Dy", 0.1327, 0.1778, 0.0158], ["Dy", 0.345, 0.7213, 0.1167], ["O", 0.9724, 0.8743, 0.1721], ["Dy", 0.5993, 0.7284, 0.3505], ["O", 0.8184, 0.7517, 0.3299], ["O", 0.9571, 0.7544, 0.9449], ["Dy", 0.1304, 0.4843, 0.1204]]}, "structure_after_r2scan": {"lattice_angstrom": [[11.783, -0.126, 0.094], [-0.126, 11.881, -0.059], [0.094, -0.059, 11.693]], "sites_fractional": [["O", 0.633, 0.9239, 0.3242], ["Dy", 0.5666, 0.524, 0.1191], ["Dy", 0.827, 0.6795, 0.5017], ["Dy", 0.7789, 0.7171, 0.9917], ["O", 0.4875, 0.3667, 0.8826], ["O", 0.6416, 0.5347, 0.2949], ["Dy", 0.1333, 0.0295, 0.7959], ["Dy", 0.2928, 0.4416, 0.5891], ["Dy", 0.8659, 0.4269, 0.6252], ["Dy", 0.3644, 0.9911, 0.9899], ["O", 0.5163, 0.062, 0.1213], ["N", 0.9965, 0.5515, 0.2235], ["Dy", 0.2573, 0.7639, 0.3787], ["Dy", 0.1921, 0.2355, 0.3373], ["O", 0.4807, 0.0454, 0.4965], ["O", 0.024, 0.2653, 0.4246], ["O", 0.4655, 0.6119, 0.7459], ["O", 0.3143, 0.0468, 0.7947], ["Dy", 0.0785, 0.2389, 0.6016], ["N", 0.1393, 0.955, 0.983], ["Dy", 0.4481, 0.2245, 0.4803], ["Dy", 0.7992, 0.9371, 0.2394], ["O", 0.2534, 0.2655, 0.5212], ["O", 0.8461, 0.052, 0.392], ["N", 0.8022, 0.3174, 0.1908], ["Dy", 0.8318, 0.2515, 0.3574], ["O", 0.1019, 0.8797, 0.3747], ["Dy", 0.6687, 0.0635, 0.4796], ["O", 0.5161, 0.8438, 0.679], ["Dy", 0.0772, 0.378, 0.8297], ["N", 0.6824, 0.0798, 0.6738], ["O", 0.8359, 0.941, 0.835], ["Dy", 0.034, 0.4677, 0.3939], ["O", 0.4933, 0.6367, 0.991], ["Dy", 0.9366, 0.9513, 0.9975], ["N", 0.0526, 0.3478, 0.0121], ["N", 0.5316, 0.9658, 0.882], ["Dy", 0.6576, 0.032, 0.0027], ["O", 0.0967, 0.448, 0.5928], ["Dy", 0.3626, 0.5119, 0.3155], ["N", 0.6816, 0.415, 0.6604], ["Dy", 0.4385, 0.2276, 0.144], ["Dy", 0.967, 0.9597, 0.4937], ["O", 0.7322, 0.1942, 0.9058], ["Dy", 0.1525, 0.7682, 0.9217], ["N", 0.8439, 0.4428, 0.4281], ["Dy", 0.8145, 0.4949, 0.2235], ["O", 0.1062, 0.7842, 0.742], ["O", 0.159, 0.2161, 0.7945], ["Dy", 0.5039, 0.7807, 0.8593], ["O", 0.0202, 0.6548, 0.4496], ["N", 0.6427, 0.2395, 0.4308], ["Dy", 0.703, 0.8985, 0.7079], ["N", 0.4352, 0.8014, 0.4103], ["O", 0.3365, 0.8062, 0.9337], ["N", 0.3187, 0.8886, 0.1892], ["O", 0.4256, 0.4123, 0.1697], ["N", 0.8505, 0.8486, 0.5885], ["N", 0.3195, 0.183, 0.0109], ["Dy", 0.4739, 0.0252, 0.6979], ["N", 0.9413, 0.2929, 0.7261], ["N", 0.2733, 0.6192, 0.5186], ["O", 0.7408, 0.5607, 0.0643], ["O", 0.1969, 0.4081, 0.2893], ["O", 0.4394, 0.4208, 0.4632], ["Dy", 0.6188, 0.2758, 0.7647], ["Dy", 0.6522, 0.5881, 0.7086], ["Dy", 0.9187, 0.7756, 0.7563], ["Dy", 0.8651, 0.2449, 0.0356], ["N", 0.6307, 0.6461, 0.527], ["Dy", 0.8558, 0.1261, 0.7689], ["Dy", 0.1003, 0.6357, 0.6096], ["O", 0.7016, 0.7343, 0.8258], ["Dy", 0.6387, 0.4371, 0.4586], ["O", 0.2379, 0.6388, 0.2419], ["Dy", 0.9945, 0.7271, 0.278], ["O", 0.1186, 0.1322, 0.2037], ["Dy", 0.1436, 0.9554, 0.1931], ["Dy", 0.3407, 0.2431, 0.8278], ["O", 0.8323, 0.0715, 0.1034], ["Dy", 0.4543, 0.9737, 0.3074], ["N", 0.895, 0.6092, 0.6724], ["O", 0.474, 0.6456, 0.2229], ["O", 0.0249, 0.0611, 0.6392], ["O", 0.4607, 0.2171, 0.6811], ["O", 0.2254, 0.6011, 0.9913], ["O", 0.2655, 0.4216, 0.7773], ["Dy", 0.3861, 0.5185, 0.8846], ["O", 0.3695, 0.1686, 0.3097], ["O", 0.9841, 0.1121, 0.912], ["O", 0.73, 0.8694, 0.0722], ["Dy", 0.4494, 0.7083, 0.5718], ["Dy", 0.1326, 0.1791, 0.0253], ["Dy", 0.3508, 0.7174, 0.1088], ["O", 0.9714, 0.8772, 0.1715], ["Dy", 0.6007, 0.7279, 0.3409], ["O", 0.8153, 0.7519, 0.321], ["O", 0.956, 0.7587, 0.9445], ["Dy", 0.1354, 0.4876, 0.123]]}, "run_times": ["r²SCAN and HSE06 on the channel's crystal in our DFT code (8 atoms): 8 s on 16 vCPUs (Intel Xeon).", "melt, quench and vibrations of the glass with PET-MAD, 6 runs (99 atoms): 1,450 to 2,124 s each on 4 vCPUs (AMD EPYC).", "r²SCAN relaxation of the glass in our DFT code, 6 runs (99 atoms): 302 to 860 s each on 16 vCPUs (Intel Xeon).", "levels of the glass in our DFT code, once with HSE06 and twice with dielectric-dependent PBE0, 6 runs (99 atoms): 347 to 723 s each on 16 vCPUs (Intel Xeon).", "melt and quench of the insulator on the channel with PET-MAD, 10 runs (273 atoms): 664 to 1,235 s each on 16 vCPUs (AMD EPYC, Intel Xeon).", "r²SCAN relaxation of the stack in our DFT code, 10 runs (369 atoms): 326 to 943 s each on 16 vCPUs (Intel Xeon)."]}